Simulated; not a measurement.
{"formula": "WMoSe4", "space_group": "Cmm2", "property": "point defect", "of": {"defect": "Se on W's site"}, "method": {"name": "HSE06 supercell at one k-point, with the atoms held where r²SCAN+rVV10 left them after a search in PBEsol, and corrected for its size", "program": "VASP 6.6.1, with our DFT code for the band gap and the permittivities, and pydefect 0.10.1 for the correction", "known_error": "This sort of defect wasn't checked systematically, but donors' levels deeper than 0.1 eV were 0.3 eV from measured ones on average, and anion vacancies' 0.5 eV."}, "notes": ["Charges from +2 to −4 were calculated, in a supercell of 48 atoms whose images lie 10.1 Å apart. There, at one mean-value k-point, away from Γ, VASP relaxed 28 defect structures with PBEsol, and then, with r²SCAN+rVV10, the best at each charge that the defect held. A relaxation stops, often at its first step in the second functional, once it is predicted to gain under 4 meV more in the first or 8 meV in the second, and that gain is counted. One that runs out of steps may have up to 50 meV left. The size correction (after Kumagai and Oba) uses a static permittivity of 6.2 to 15.4 by axis.", "Only the nearest neighbours are listed, so longer bonds may be left out."], "caution": "Some of these results are doubtful; see the notes after them.", "structure": {"cell": {"a": 3.311, "b": 13.329, "c": 5.713}, "sites": [["W", "2a", 0, 0, 0], ["Mo", "2b", 0, 0.5, 0.4978], ["Se", "4e", 0, 0.1247, 0.3323], ["Se", "4e", 0, 0.3756, 0.8327]], "relaxed_in": "r²SCAN+rVV10", "starting_structure": "a calculated one from the Open Quantum Materials Database"}, "values": {"host_band_gap_eV": 1.5, "stable_charges": null, "transition_levels": [{"charges": "+1/0", "above_valence_band_eV": null, "below_conduction_band_eV": null}, {"charges": "0/-1", "above_valence_band_eV": 0.66, "below_conduction_band_eV": 0.83}, {"charges": "-1/-2", "above_valence_band_eV": 1.4, "below_conduction_band_eV": 0.1}]}, "ground_state": {"method": "r²SCAN+rVV10", "program": "our DFT code", "energy_above_hull_meV_per_atom": 6, "magnetic_order": "none"}, "notes_on_the_results": {"notes": ["VASP then ran HSE06 on six of the defect's structures and on the perfect cell, with the atoms held. Those are the states that were stable in r²SCAN or might become so, and the hybrid hasn't tested any other charge. The valence-band top is the perfect cell's highest level, moved by r²SCAN's step from its k-point to the true top, and the gap of 1.5 eV is HSE06's by our DFT code. These values leave out spin–orbit coupling, which narrows the ground state's gap by 0.04 eV.", "A carrier is widely spread in the hybrid. In so small a cell its exchange with itself and the size correction then make its level too deep, so that isn't settled.", "As the Fermi level rises through the gap, the defect's charge seems to go from +1 to 0, then −1, then −2. (+1/0) isn't settled, and came out 0.26 eV above the valence-band top and 1.23 eV below the conduction-band bottom. (0/−1) lies 0.66 eV above the valence-band top and 0.83 eV below the conduction-band bottom. (−1/−2) lies 1.40 eV above the valence-band top and 0.10 eV below the conduction-band bottom.", "Counting from the valence-band top, the study from r²SCAN+rVV10's energies, in the same gap, has (0/−1) at 0.72 eV; (−1/−2) at 1.28 eV.", "At a charge of +1, with one unpaired electron and 45% of the atoms' spin on two Mo, it has 4 Se at 2.54 Å and 2 Mo at 2.82 Å, where W had 6 Se at 2.53 Å (of which 2 Se are now 3.12 to 3.16 Å away), and lies 0.7 Å off the site. At a charge of 0, it has 4 Se at 2.53 Å and 2 Mo at 2.80 Å, where W had 6 Se at 2.53 Å (of which 2 Se are now 3.10 to 3.15 Å away), and lies 0.7 Å off the site. At a charge of −1, with one unpaired electron and 70% of the atoms' spin on three Mo, it has 4 Se at 2.54 Å, 1 W at 2.77 Å and 1 Mo at 2.79 Å, where W had 6 Se at 2.53 Å (of which 2 Se are now 3.17 Å away), and lies 0.7 Å off the site. At a charge of −2, it has 4 Se at 2.54 Å, 1 W at 2.78 Å and 1 Mo at 2.81 Å, where W had 6 Se at 2.53 Å (of which 2 Se are now 3.16 Å away), and lies 0.7 Å off the site.", "At a charge of +1 a carrier has a wide orbital, which in so small a cell gains up to 0.13 eV too much by exchange with itself, so it may be bound that much less.", "That near the conduction-band bottom, and at so high a charge, (−1/−2) may not lie in the gap at all, given the error of the correction for the cell's size. Not every starting structure settled in the search for a distortion that traps a hole at a charge of −2, so a lower state at a charge of −1 may have been missed.", "The remaining notes are on the crystal's structure and ground state.", "Another structure of this formula, one from the Materials Project in space group P-6m2, lies 5 meV per atom below the crystal.", "At its size, the gap in r²SCAN+rVV10 is typically 20 to 40% too narrow, by our tests, and can be under half the real one."]}, "run_times": {"this_property": ["Our DFT code, r²SCAN single point, 2 runs (6 atoms): 8 s (80 k-points) and 12 s (360 k-points) on 4 vCPUs (AMD EPYC).", "Our DFT code, r²SCAN single point with band energies, 4 runs (6 atoms): from 9 s (80 k-points, bands at 10 k-points) to 15 s (80 k-points, bands at 100 k-points) on 4 vCPUs (AMD EPYC), summing to 47 s.", "Our DFT code, HSE06 single point with band energies (6 atoms, 144 k-points, bands at 4 k-points): 81 s on 16 vCPUs (AMD EPYC).", "Our DFT code, r²SCAN DFPT Γ-point phonons, permittivity and Born charges with their ground state (6 atoms, 144 k-points, further k-points of its own for the field's response): 37 s on 16 vCPUs (AMD EPYC).", "pydefect, finite-size charge corrections, 33 runs: 2 to 3 s each on 4 vCPUs, summing to 79 s.", "Its runs, timed or not, include those on the perfect crystal, and the semilocal search for the defect's structures."]}}